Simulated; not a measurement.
{"formula": "NiAsO4", "space_group": "I4_1md", "property": "band gap and magnetic moments under pressure", "method": {"name": "r²SCAN+U (U = 2.4 eV on Ni), from cells of slightly less and more volume with the shape and atoms relaxed, at 0 K", "program": "dft", "known_error": "In our tests of r²SCAN on nine mostly stiff crystals without moments, the gap's dE/d ln V was on average 1.0 eV from the measured one and its dE/dP 7 meV per GPa, though a soft crystal's error per GPa can be many times that, and those tests say nothing of a magnet's slopes."}, "notes": ["The remaining notes are on the crystal's structure and ground state.", "In our tests on oxides, the gap in r²SCAN with a U missed measured ones by 0.5 eV on average, and was about as often too wide as too narrow.", "r²SCAN+U can choose the wrong magnetic order, or give one to a crystal that really has none."], "values": {"gap_slope_with_pressure_meV_per_GPa": -44.6, "gap_slope_with_log_volume_eV": 7.91, "least_direct_gap_slope_with_log_volume_eV": 7.7, "log_moment_slope_with_log_volume": 0.4, "hydrostatic_bulk_modulus_GPa": 177}, "structure": {"cell": {"a": 6.273, "c": 5.7}, "sites": [["Ni", "4a", 0, 0, 0], ["As", "4a", 0, 0, 0.4881], ["O", "8b", 0, 0.188, 0.254], ["O", "8b", 0, 0.1901, 0.732]], "relaxed_in": "r²SCAN+U (U = 2.4 eV on Ni)", "starting_structure": "a calculated one from the Alexandria database"}, "ground_state": {"method": "r²SCAN+U", "program": "dft", "energy_above_hull_meV_per_atom": 104, "band_gap_eV": 0.31, "magnetic_order": "ferromagnetic"}, "notes_on_the_results": {"notes": ["With 1% less and more volume (steps of 0.01 in ln V), and the shape and atoms relaxed, in the same magnetic order, the pressure changes by +1.84 and −1.71 GPa, which is a bulk modulus of 177 GPa. Each 1% of volume changes a by 0.48% and c by 0.05%.", "The r²SCAN+U gap changes by −80 meV when squeezed and by +78 meV when stretched, so dE/d ln V is 7.91 eV and dE/dP is −44.6 meV per GPa.", "The least direct gap changes by −78 meV when squeezed and by +76 meV when stretched, so its dE/d ln V is 7.70 eV and its dE/dP is −43.4 meV per GPa.", "The integral of the spin density's size, which is 0.26 μB per atom, changes by −0.39% when squeezed and by +0.41% when stretched, so d ln m/d ln V is 0.40. The net moment doesn't change."]}, "run_times": {"this_property": ["r²SCAN+U relaxation in a fixed cell, 5 runs (12 atoms, 7×7×7 k-mesh, spin-polarised): from 11 s (1 step) to 27 s (5 steps) on 16 vCPUs (AMD EPYC), summing to 98 s.", "r²SCAN+U single point with band energies, 3 runs (12 atoms, 7×7×7 k-mesh, bands at 39 k-points, spin-polarised): 34 to 35 s each on 4 vCPUs (AMD EPYC), summing to 1.7 min.", "Together these used 33 vCPU-minutes."]}}